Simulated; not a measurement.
{"formula": "CaNiF6", "space_group": "R-3", "property": "refractive index and optical absorption", "method": {"name": "r²SCAN+U by independent particles, moved to HSE06's gap, without excitons, local fields, phonons or spin–orbit coupling", "program": "dft"}, "notes": ["The onsets share the error of HSE06's gap. In our tests on eight compounds of Cr, Fe, Co or Ni without moments, HSE06's gap was always wider than the measured one, by 0.5 to 2.3 eV, about as much as it lay above plain r²SCAN's.", "Coordinates of k are in the reciprocal axes of the conventional cell.", "The remaining notes are on the crystal's structure and ground state.", "In a compound of low-spin Fe, Co or Ni without moments, the gap in r²SCAN+U can be too wide as well as too narrow."], "caution": "Some of these results are doubtful; see the notes after them.", "values": {"refractive_index_at_long_wavelengths": 1.67, "electronic_permittivity": 2.8, "refractive_index_at_589_nm": 1.72, "refractive_index_at_589_nm_by_polarisation": {"across c": 1.71, "along c": 1.73}, "birefringence_at_long_wavelengths": 0.014, "birefringence_at_589_nm": 0.017, "abbe_number": 21, "onset_of_direct_absorption_at_1_per_μm_eV": 4.53, "onset_above_band_gap_eV": 0.12, "onset_of_direct_absorption_at_10_per_μm_eV": 4.74, "direct_absorption_at_589_nm_per_μm": 0, "efficiency_of_an_ideal_solar_cell_0.5_μm_thick_by_direct_absorption_percent": 0.0}, "structure": {"cell": {"a": 5.032, "c": 13.985}, "sites": [["Ca", "3a", 0, 0, 0], ["Ni", "3b", 0, 0, 0.5], ["F", "18f", 0.0192, 0.2958, 0.4263]], "relaxed_in": "r²SCAN+U (U = 2.4 eV on Ni)", "starting_structure": "a calculated one from the Materials Project"}, "ground_state": {"method": "r²SCAN+U", "program": "dft", "energy_above_hull_meV_per_atom": 0, "magnetic_order": "none"}, "notes_on_the_results": {"notes": ["The shift to HSE06's gap, of 1.71 eV, is probably set by d or f levels. It would then be false for the other transitions, and this spectrum far from the real one.", "Every transition is moved up by 1.71 eV, which makes the least direct gap 4.46 eV, as in HSE06. The band gap in HSE06 is 4.41 eV, and without phonons nothing is absorbed between the two.", "The transition across r²SCAN+U's least direct gap, at the zone-boundary point k = (0, 0.5, 1), is forbidden or nearly so: its Kane energy 2|p|²/m is under 0.01 eV. The first transition at that point whose mean Kane energy is 1 eV or more lies 2.63 eV higher.", "The polarisations' onsets lie close together: their spread, from where one reaches 1 per μm to where all do, is 0.02 eV.", "Up to 11 eV, the mean ε₂, smoothed, has peaks of 3.8 at 5.7 eV and 14 at 7.2 eV.", "If this gap lies between the filled and the empty d levels of Ni, HSE06 may overstate it, since in pyrite it sets such levels over 1 eV farther apart than GW does (Zhang and Jiang, 2021, Front. Chem. 9, 747972). The onsets would then be too high, and the index too low."], "on_the_method": {"known_error": "In our test on pyrite, in which so large a shift was set by d levels, this method put the edge of absorption over 1 eV too high."}}, "run_times": {"this_property": ["HSE06 single point with band energies (8 atoms, 98 k-points, bands at 2 k-points): 15 s on 16 vCPUs (AMD EPYC).", "r²SCAN+U single point with independent-particle optics, 2 runs (8 atoms, 432 k-points): 19 s (1 k-point for the optics, 23 empty bands) and 2.6 min (34 empty bands) on 4 vCPUs (AMD EPYC).", "Together these used 16 vCPU-minutes."]}}